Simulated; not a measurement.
{"formula": "Mg4InGa2", "space_group": "R-3m", "property": "electric field gradients and quadrupole couplings", "method": {"name": "r²SCAN", "program": "dft", "known_error": "In our tests on 74 crystals, 83 quadrupole couplings of various elements lay typically 10% from the measured ones, and within 25% four times in five, though small ones can be far off."}, "notes": ["The gradients are for atoms at rest. Vzz is the tensor's principal value of largest size. A coupling is the size of eQVzz/h, for the isotope's tabulated quadrupole moment Q (Stone, IAEA, INDC(NDS)-0833, 2021). A site's number counts its element's sites in the structure's order.", "Spin–orbit coupling is left out, which can move the gradients at and beside In. In our tests it moved some heavy elements' by next to nothing, and Bi's in Bi₂Se₃ by over half."], "caution": "Some of these results are doubtful; see the notes after them.", "structure": {"cell": {"a": 4.726, "c": 23.271}, "sites": [["Mg", "6c", 0, 0, 0.1301], ["Mg", "6c", 0, 0, 0.3855], ["In", "3a", 0, 0, 0], ["Ga", "6c", 0, 0, 0.2493]], "relaxed_in": "r²SCAN", "starting_structure": "a calculated one from the Alexandria database"}, "values": {"sites": {"Mg1": {"Vzz_1e21_V_per_m2": -0.43, "asymmetry": 0.0, "isotope": "25Mg", "quadrupole_coupling_size_MHz": 2.08, "highest_NQR_line_MHz": 0.623}, "Mg2": {"Vzz_1e21_V_per_m2": 0.94, "asymmetry": 0.0, "isotope": "25Mg", "quadrupole_coupling_size_MHz": 4.53, "highest_NQR_line_MHz": 1.36}, "In": {"Vzz_1e21_V_per_m2": 1.54, "asymmetry": 0.0, "isotope": "115In", "quadrupole_coupling_size_MHz": 28.8, "highest_NQR_line_MHz": 4.79}, "Ga": {"Vzz_1e21_V_per_m2": 1.1, "asymmetry": 0.0, "Vzz_axis": "along c (towards a neighbouring Mg)", "isotope": "69Ga", "quadrupole_coupling_size_MHz": 4.53, "highest_NQR_line_MHz": 2.26}}}, "ground_state": {"method": "r²SCAN", "program": "dft", "energy_above_hull_meV_per_atom": 79, "magnetic_order": "none"}, "notes_on_the_results": {"notes": ["At Ga, a coarser mesh of k-points changes the gradient by 13%.", "By Löwdin's projections, Ga's p orbital along the axis of Vzz holds 1.11 electrons, and the two across it 1.14 each on average. These counts move charge from anions to cations, so they compare only between sites with like neighbours, and to about 0.03 electron. In our tests an imbalance of under 0.2 electron followed the gradient poorly.", "At Mg1, Mg2 and In, a coarser mesh of k-points may change the gradient by up to a quarter, or by 0.04 × 10²¹ V/m² where it is small."]}, "run_times": {"this_property": ["r²SCAN single point with electric field gradients (7 atoms, 2,916 k-points): 12 s on 16 vCPUs (Intel Xeon).", "r²SCAN single point with electric field gradients (7 atoms, 1,372 k-points): 33 s on 4 vCPUs (Intel Xeon).", "r²SCAN single point (7 atoms, 784 k-points): 24 s on 4 vCPUs (Intel Xeon).", "Together these used 7.0 vCPU-minutes."]}}